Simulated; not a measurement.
{"title": "Later ligand exchange, on hydroxylated monoclinic ZrO₂(-111), with 4.5 bridging OH per nm²: first Zr(OtBu)₄ binds at O–H and loses OtBu as tBuOH; and in this step the grafted group loses OtBu as tBuOH to another O–H", "sort": "later ligand exchange", "process": "Steps of this sort occur in a precursor's half-cycle of atomic layer deposition. These molecules and this surface are one of many combinations that were calculated for comparison, and need not be a working process.", "equation": "O–H* + O–Zr(OtBu)₃* → (O)₂Zr(OtBu)₂* + tBuOH", "notation": "A star marks what is bound to the surface. The atoms before a grafted atom count the surface's hydrogens that its ligands have taken, and it may be bonded to more. OtBu is tert-butoxo.", "surface": "hydroxylated monoclinic ZrO₂(-111), with 4.5 bridging OH per nm², carrying the product of O–H* + Zr(OtBu)₄ → O–Zr(OtBu)₃* + tBuOH. Its Zr atom is bonded to two O of the face's own", "molecules": ["Zr(OtBu)₄, tetrakis(tert-butoxo)zirconium", "tBuOH, tert-butanol"], "series": [{"series": "on several surfaces: first Zr(OtBu)₄ binds at X–H and loses OtBu as tBuOH; and in this step the grafted group loses OtBu as tBuOH to another X–H", "what_changes": "the surface", "here": "hydroxylated monoclinic ZrO₂(-111), with 4.5 bridging OH per nm²"}, {"series": "on hydroxylated monoclinic ZrO₂(-111), with 4.5 bridging OH per nm²: first ZrL₄ binds at O–H and loses L as HL; and in this step the grafted group loses L as HL to another O–H", "what_changes": "the ligand L", "here": "OtBu"}, {"series": "on hydroxylated monoclinic ZrO₂(-111), with 4.5 bridging OH per nm²: Zr(OtBu)₄ loses one OtBu after another, the first as it arrives from the gas", "what_changes": "the number of ligands already lost", "here": 1}], "method": {"slab": "The slab was cut from the bulk crystal, with 3 trilayers, of which the lowest is held. Water was split on it, at places that were sought with the learned potential PET-MAD and ranked in r²SCAN+rVV10. Its back has the same ending, which is held too. The cell has r²SCAN+rVV10's own lattice constants. Every OH bridges two Zr, whereas half of those on the like face of HfO₂ are terminal, so the two differ in their sites as well as their cation. For this record DFT relaxed all but the 45 held atoms of the slab's 168 (Zr₃₇C₁₂H₃₈O₈₁), in a periodic cell of 11.97 by 12.18 Å at 114° (1.33 nm²) that is 27.5 Å high. Any DFT that went into making the slab beforehand, as for its lattice constants, was done in our DFT code, another plane-wave PAW code.", "dft": "Plane-wave PAW DFT in VASP 6.6.1, with a cutoff of 500 eV, the Γ point alone, Gaussian smearing of 0.01 eV and a dipole correction. Each gas is one molecule in a box, at the same cutoff. The PAW datasets are VASP's C_GW_new, H_GW, O_GW_new and Zr_sv_GW, whose projectors are applied in real space on slabs. Structures were converged on r²SCAN+rVV10's own forces, to 0.03 eV/Å unless a doubt says otherwise, by our optimiser, in which a learned potential only chooses the next point. Each energy is then a single point from a fresh start, with its total moment held at a whole number. Where a closed shell on a slab had orbitals that polarise easily, or a narrow gap, a start with opposed moments was tried too, and a triplet if that won, if the gap was narrow or, in r²SCAN+rVV10, if one atom had filled and empty levels close together. A molecule with a small gap was tried at other total moments. Other methods began from r²SCAN+rVV10's moments, and on a slab kept an open shell's total. The lowest state is given, and that search can miss a lower one. The values in HSE06-D3(BJ), rev-vdW-DF2 and RPBE are such single points on r²SCAN+rVV10's structures, and not those methods' own minima or saddles. RPBE has no dispersion term, so can put a state that dispersion binds, as it does a large adsorbed molecule, far too high. Short launches in RPBE start each run, seed its spins, and print the charges of r²SCAN+rVV10's orbitals, which they then hold still. Their energies and forces, of which VASP can warn, aren't used.", "search": "Paths were searched with the potential PET-MAD (PET-MAD-S 1.6, learned from r²SCAN without spin), with D3(BJ) added. From 24 choices of reacting atoms it relaxed 199 poses with the bonds half made, tried to climb from 32 of them to saddles, and drove the bonds from 20 other starts, and found 24 paths, repeats included. The choices were of these sorts: at an OH bonded to two Zr, with that group's own hydrogen; at an O atom bonded to three Zr, with the proton of a neighbour, an OH bonded to two Zr; with the proton of an OH bonded to two Zr, the Zr keeping the bonds that it has. A second learned potential made 186 further searches for saddles. 4 of the lowest paths were then tried in DFT. A path, or another reaction altogether, may exist."}, "known_errors": ["This sort of step missed our check against measurements. Against 4 measured apparent activation energies, of silanes with silica's OH and of water with Al–CH₃, with zero-point terms added, r²SCAN+rVV10 was off by 0.27 eV on average (31% of their mean size), and too low in 2. On the same structures the error was 0.26 eV (30%) in HSE06-D3(BJ), 0.28 eV (33%) in rev-vdW-DF2, 0.48 eV (56%) in RPBE. Of 5 differences over 0.3 eV between those cases, r²SCAN+rVV10 had the right sign in 3, and was off by 0.45 eV (55%) on average. One reference was measured in supercritical CO₂, and one is our slope through two measured rates. No barrier of a metal precursor, or on a nitride, was checked. As a rough test of energies, one molecule's ligand exchanges in r²SCAN+rVV10 released this share of a whole cycle's measured heat, which includes the film's condensation: 72% for Al₂O₃. These checks, and any counts of repeated searches, are from calculations in our DFT code, another code. On our DFT code's structures for 81 cases, VASP's barriers and energies differed from that code's by a mean 0.016 eV in r²SCAN+rVV10 (1.4% of their mean size), by 0.009 eV or less in HSE06-D3(BJ) and RPBE (under 1%), and by 0.031 eV in rev-vdW-DF2 (3%). In the 38 quickest of 64 cases that were repeated whole, r²SCAN+rVV10's values differed by a median 0.013 eV (1%). But three of those searches ended with another path or site, and had values up to fourfold, or 1.5 eV, apart.", "In 97 random steps of this kind, searched with one potential, a second search with twice the tries found a path more than 0.1 eV lower, or one with no barrier, in 16, where barriers averaged 0.9 eV. Three slower ones hadn't ended, and neither search can find a mechanism that wasn't among its routes.", "In our DFT code, a finer k-mesh moved barriers and reaction energies by under 0.01 eV on average (under 1%), and by 0.17 eV at most.", "Energies are electronic ones, extrapolated to no smearing, with no zero-point, thermal or entropy terms and no spin–orbit coupling. They hold for this slab and coverage, and the slab's size wasn't varied for this case."], "doubts": ["Some of these results are doubtful; see the notes after them."], "reacting_bonds": {"where_the_product's_search_began": "at an OH bonded to two Zr, with that group's own hydrogen", "bonds_to_form": ["H123–O145", "Zr126–O117"], "bonds_to_break": ["O117–H123"], "bonds_free_to_break_or_stay": ["Zr103–O145", "Zr126–O145"]}, "outcome": "No path for this step was found, so the barrier is unknown. One search ended thus: “The search hadn't ended after 314 DFT calculations.” The product is the lowest that a separate search with the potential found, relaxed by DFT.", "values": [{"quantity": "barrier", "definition": "No path was found.", "eV": null}, {"quantity": "reaction energy", "definition": "The energy of the products apart less that of the surface before the step. It's negative where the step releases energy.", "eV": {"r²SCAN+rVV10": 1.88, "HSE06-D3(BJ)": 1.8, "rev-vdW-DF2": 1.67, "RPBE": 0.17}, "agreement": "The slab's 3 methods with dispersion agree on the sign, and span 0.21 eV, or 11% of r²SCAN+rVV10's value. RPBE, without dispersion, has the same sign as r²SCAN+rVV10."}], "notes": ["HSE06-D3(BJ)'s exact exchange is on VASP's coarser grid (PRECFOCK = Fast). "], "states": {"about": "All of these are r²SCAN+rVV10's, unless a key names another method. An atom's number is its place in the cell, and a bonded neighbour is any atom within about 1.3 times the sum of the covalent radii, which at a saddle can be a mere contact. Energies count from the surface before the step, with any arriving gas far away. Stiff vibrations are the harmonic ones above 1300 cm⁻¹, of the atoms around the reacting bonds alone. A slab's gap and edges are those of the whole thin slab at its k-points, surface states and underside included, so they aren't the material's own. Where a molecule has no bound empty level, its LUMO is a state of its box. The dipole is the whole cell's, and is positive where its positive end is on top. Bader's charges are from VASP's smooth valence density, in basins that critic2 found, and in tests lay up to 0.23 e from those of our DFT code (about 6% of Si's, and 10% of H's). ", "in_order": [{"state": "the surface before the step", "is": "a minimum", "energy_eV": 0.0, "lengths_Å": {"H123–O145": 2.89, "Zr126–O117": 3.66, "O117–H123": 0.96, "Zr103–O145": 2.31, "Zr126–O145": 2.11}, "stiff_vibrations_per_cm": [3817], "bonded_neighbours_Å": {"Zr103": "O82 2.06, O111 2.10, O114 2.16, O107 2.21, O86 2.22, O117 2.24, O145 2.31", "O117": "H123 0.96, Zr91 2.15, Zr103 2.24", "H123": "O117 0.96", "Zr126": "O119 1.93, O131 1.97, O159 2.09, O145 2.11, O107 2.18", "O145": "C142 1.46, Zr126 2.11, Zr103 2.31"}, "bader_charges_e": {"Zr103": 2.7, "O117": -1.33, "H123": 0.63, "Zr126": 2.57, "O145": -1.25}, "gap_eV": {"r²SCAN+rVV10": 4.37, "HSE06-D3(BJ)": 5.47}, "band_edges_from_the_vacuum_eV": {"r²SCAN+rVV10": {"highest_filled": -5.96, "lowest_empty": -1.59}, "HSE06-D3(BJ)": {"highest_filled": -6.7, "lowest_empty": -1.22}}, "dipole_e_Å": 0.38}, {"state": "the surface after the step", "is": "a minimum", "lengths_Å": {"Zr126–O117": 1.98}, "bonded_neighbours_Å": {"Zr103": "O117 1.95, O82 2.08, O111 2.10, O114 2.14, O86 2.15, O107 2.28", "O117": "Zr103 1.95, Zr126 1.98", "Zr126": "O131 1.96, O119 1.97, O117 1.98, O159 2.10, O107 2.24"}, "bader_charges_e": {"Zr103": 2.61, "O117": -1.23, "Zr126": 2.56}, "gap_eV": {"r²SCAN+rVV10": 4.03, "HSE06-D3(BJ)": 5.14}, "band_edges_from_the_vacuum_eV": {"r²SCAN+rVV10": {"highest_filled": -6.21, "lowest_empty": -2.17}, "HSE06-D3(BJ)": {"highest_filled": -6.97, "lowest_empty": -1.83}}, "dipole_e_Å": -0.06, "other_bonds_since_the_reactants": "Zr91–O117 parted"}, {"state": "the leaving gas", "is": "a molecule of C₄H₁₀O", "lengths_Å": {"H123–O145": 0.96}, "stiff_vibrations_per_cm": [1325, 3769], "bonded_neighbours_Å": {"H123": "O145 0.96", "O145": "H123 0.96, C142 1.44"}, "bader_charges_e": {"H123": 0.61, "O145": -1.17}, "homo_lumo_gap_eV": {"r²SCAN+rVV10": 6.2, "HSE06-D3(BJ)": 6.81}}]}, "structures": {"about": "Positions in Å of the reacting groups and the atoms that hold them, with the vacuum along +z. The slab is periodic in its plane, so two bonded atoms may be printed a cell apart. The minima and saddles are r²SCAN+rVV10's.", "the surface before the step": "O82 -0.23 2.78 13.22; O86 -3.05 3.60 13.54; Zr91 1.53 1.76 14.01; Zr103 -1.23 3.63 14.81; O107 -2.17 1.65 15.10; O111 0.19 5.18 14.78; O114 -2.33 5.46 15.10; O117 0.51 2.56 15.73; O119 -4.42 1.57 16.36; H123 1.01 3.04 16.39; Zr126 -2.69 1.58 17.21; O131 -3.50 1.50 19.00; C141 -3.00 5.09 18.35; C142 -1.64 4.45 18.14; C143 -1.15 3.71 19.39; C144 -0.61 5.52 17.80; O145 -1.76 3.47 17.05; H146 -3.75 4.32 18.57; H147 -2.97 5.78 19.20; H148 -3.30 5.64 17.46; H149 -1.87 2.95 19.71; H150 -0.19 3.22 19.19; H151 -1.01 4.41 20.21; H152 -0.44 6.14 18.68; H153 0.35 5.09 17.50; H154 -0.97 6.16 17.00; O159 -1.60 -0.18 16.94", "the surface after the step": "O82 -0.12 2.73 13.25; O86 -3.10 3.64 13.51; Zr91 1.62 1.70 13.88; Zr103 -1.29 3.70 14.67; O107 -2.17 1.60 14.86; O111 0.20 5.18 14.72; O114 -2.37 5.49 15.11; O117 -1.05 3.21 16.55; O119 -4.19 2.05 16.41; Zr126 -2.35 1.81 17.09; O131 -2.61 2.43 18.93; O159 -1.69 -0.16 16.85"}, "notes_on_the_results": {"doubts": ["The step draws O119 and O117, which are to hold Zr126, from 5.1 to 3.3 Å apart. Its energies include any strain of that, and may be far lower at a closer pair."]}, "run_times": ["search for the lowest product with the learned potential PET-MAD and D3(BJ), 2 runs (168 to 183 atoms): 710 to 1,068 s each on 16 vCPUs (AMD EPYC).", "first guesses at the step's saddles with the learned potential PET-MAD and D3(BJ), 2 runs (168 to 183 atoms): 1,133 to 1,223 s each on 16 vCPUs (AMD EPYC).", "relaxations with a learned potential, and not DFT, 2 runs (153 to 168 atoms): 22 to 108 s each on one shared H100.", "checks of the proposed structures with the learned potential PET-MAD and D3(BJ), 3 runs (168 to 183 atoms): 110 to 349 s each on 8 vCPUs (AMD EPYC, Intel Xeon).", "r²SCAN+rVV10 relaxation in VASP, with the learned potential PET-MAD choosing the steps (126 atoms): 904 s on 16 vCPUs (Intel Xeon).", "r²SCAN+rVV10 single point in VASP, after a rough start in RPBE, 10 runs (126 to 168 atoms): 360 to 526 s each on 32 vCPUs (AMD EPYC, Intel Xeon).", "r²SCAN+rVV10 relaxation of a molecule in VASP, with the learned potential PET-MAD choosing the steps, 3 runs (15 to 57 atoms): 211 to 3,152 s each on 8 vCPUs (AMD EPYC, Intel Xeon).", "r²SCAN+rVV10 single point of a molecule in VASP, after a rough start in RPBE, 3 runs (15 to 57 atoms): 165 to 665 s each on 8 vCPUs (AMD EPYC).", "r²SCAN+rVV10 relaxation in VASP, with the learned potential PET-MAD choosing the steps, 9 runs (153 to 168 atoms): 459 to 1,249 s each on 32 vCPUs (AMD EPYC, Intel Xeon).", "relaxations with the learned potential PET-MAD and D3(BJ), 2 runs (153 to 168 atoms): 128 to 165 s each on 16 vCPUs (AMD EPYC, Intel Xeon).", "search for the step's paths with the learned potential PET-MAD and D3(BJ) (168 atoms): 7,743 s on 16 vCPUs (AMD EPYC).", "searches for saddles and their ends with a learned potential, and not DFT, 3 runs (168 atoms): 23 to 271 s each on one shared H100.", "turning groups about their bonds, with no energies: 3 s on 4 vCPUs (Intel Xeon).", "r²SCAN+rVV10 search for saddles and their ends in VASP, with the learned potential PET-MAD choosing the steps (168 atoms): 86,604 s on 32 vCPUs (AMD EPYC).", "rev-vdW-DF2 single point of a molecule in VASP, after a rough start in RPBE (15 atoms): 75 s on 8 vCPUs (Intel Xeon).", "RPBE single point of a molecule in VASP, after a rough start in RPBE (15 atoms): 38 s on 8 vCPUs (AMD EPYC).", "HSE06-D3(BJ) single point of a molecule in VASP, after a rough start in RPBE (15 atoms): 61 s on 8 vCPUs (AMD EPYC).", "rev-vdW-DF2 single point in VASP, after a rough start in RPBE, 2 runs (153 to 168 atoms): 473 to 481 s each on 16 vCPUs (Intel Xeon).", "RPBE single point in VASP, after a rough start in RPBE, 2 runs (153 to 168 atoms): 237 to 382 s each on 16 vCPUs (AMD EPYC, Intel Xeon).", "HSE06-D3(BJ) single point in VASP, after a rough start in RPBE, 2 runs (153 to 168 atoms): 1,597 to 1,732 s each on 32 vCPUs (AMD EPYC).", "r²SCAN+rVV10 force constants by finite differences in VASP, 2 runs (153 to 168 atoms): 7,752 to 9,599 s each on 32 vCPUs (AMD EPYC, Intel Xeon).", "r²SCAN+rVV10 force constants by finite differences in VASP (15 atoms): 914 s on 8 vCPUs (Intel Xeon)."]}